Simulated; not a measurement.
{"formula": "Ca2Sn3O8", "space_group": "C2/m", "property": "surface energy and band edges", "of": {"face": "(1 1 0)", "termination": "O, with O at 0.34 Å and Ca at 0.61 Å beneath it as cut"}, "method": {"name": "r²SCAN on a slab, with HSE06 for the band edges that are marked so", "program": "dft", "known_error": "In our tests on ten faces, ionisation energies were on average 0.4 eV off in HSE06 and 0.8 in r²SCAN, and up to 1.1 and 1.7 too low (MgO), and seven faces' affinities 0.3 and 0.4 eV off on average, and up to 0.9 and 1.2; the surface energy is untested."}, "notes": ["The band edges are the crystal's own, and leave out the face's states in the gap.", "The cut breaks 6.1 Ca–O (2.32 Å) and 6.1 Sn–O (2.04 Å) bonds per nm², for the two new faces together.", "The slab is bare and stoichiometric. A learned potential (PET-OMat) chose its cut and starting positions, from which r²SCAN relaxed it, with its middle held. A reconstruction may have been missed.", "The values leave out spin–orbit coupling.", "The remaining notes are on the crystal's structure and ground state.", "The gap in r²SCAN is typically 20 to 30% too narrow, by our tests."], "structure": {"cell": {"a": 11.362, "b": 6.349, "c": 5.335, "beta": 110.6}, "sites": [["Ca", "4i", 0.2803, 0, 0.8453], ["Sn", "2a", 0, 0, 0], ["Sn", "4h", 0, 0.2619, 0.5], ["O", "4i", 0.1013, 0, 0.4136], ["O", "4i", 0.392, 0, 0.5585], ["O", "8j", 0.1089, 0.2206, 0.8972]], "relaxed_in": "r²SCAN", "starting_structure": "a calculated one from the Materials Project", "slab": {"atoms": 39, "thickness_A": 16.4, "surface_cell": {"a": 5.34, "b": 6.51, "gamma": 107.9}}}, "values": {"surface_energy_J_per_m2": 1.24, "ionisation_energy_eV": 6.89, "electron_affinity_eV": 3.61, "ionisation_energy_hse06_eV": 7.66, "electron_affinity_hse06_eV": 3.33, "gap_at_face_eV": 2.58, "filled_surface_states_above_valence_top_eV": 0.7, "tensile_surface_stress_averaged_over_directions_N_per_m": 0.7, "outer_atoms_move_out_from_slab_middle_A": {"O": -0.12}}, "ground_state": {"method": "r²SCAN", "program": "dft", "energy_above_hull_meV_per_atom": 17, "magnetic_order": "none"}, "run_times": {"this_property": ["The learned potential PET-OMat, first guess at the structure, which DFT may not use (13 atoms): 10 s on 4 vCPUs (AMD EPYC).", "The learned potential PET-OMat, screening and relaxations of candidate slabs, 3 runs (at most 128 atoms): from 95 s (1 face) to 11 min (15 faces) on 16 vCPUs (AMD EPYC), summing to 16 min.", "r²SCAN relaxation in a fixed cell (26 atoms, 9 k-points, cell with vacuum, 4 steps): 21 s on 4 vCPUs (Intel Xeon 6975P-C).", "r²SCAN relaxation in a fixed cell, 5 runs (9 k-points, cell with vacuum): from 14 s (26 atoms, 5 steps) to 35 s (65 atoms, 5 steps) on 16 vCPUs (AMD EPYC), summing to 1.8 min.", "r²SCAN single point (26 atoms, 16 k-points, cell with vacuum): 3 s on one H100 GPU.", "r²SCAN single point, 7 runs: from 5 s (13 atoms, 80 k-points) to 36 s (65 atoms, 16 k-points, cell with vacuum) on 16 vCPUs (AMD EPYC), summing to 2.5 min.", "r²SCAN single point, 5 runs: from 9 s (13 atoms, 80 k-points) to 24 s (39 atoms, 4 k-points, cell with vacuum) on 4 vCPUs (AMD EPYC), summing to 83 s.", "r²SCAN single point with band energies, 3 runs (16 k-points, cell with vacuum): from 28 s (39 atoms, bands at 22 k-points) to 64 s (65 atoms, bands at 13 k-points) on 16 vCPUs (AMD EPYC), summing to 2.2 min.", "r²SCAN single point with band energies, 2 runs (13 atoms, bands at 1 k-point): 7 s (30 k-points) and 12 s (48 k-points) on 4 vCPUs (AMD EPYC).", "HSE06 single point with band energies, 2 runs (13 atoms, 30 k-points, bands at 1 k-point): 7 to 14 s each on 16 vCPUs (AMD EPYC).", "HSE06 single point, 3 runs (cell with vacuum): from 2.7 min (26 atoms, 6 k-points) to 5.8 min (39 atoms, 4 k-points) on 16 vCPUs (AMD EPYC), summing to 12 min.", "Together these used 9.4 vCPU-hours and 3 s of an H100.", "These runs were for 3 cuts of its faces together."]}}